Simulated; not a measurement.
{"formula": "IrGe", "space_group": "Pnma", "property": "relaxed structure and ground state", "method": {"name": "vdW-DF3-opt2", "program": "VASP 6.6.1", "in_general": "The crystal is relaxed with density functional theory in VASP, a plane-wave PAW code, using vdW-DF3-opt2, a nonlocal van der Waals functional, with spin. DFT starts from a learned potential's guess (PET-MAD or PET-OMat) where that lies near the starting structure, and from the starting structure too where the guess goes far. A few collinear magnetic orders are tried wherever a moment survives, and the relaxation keeps the starting symmetry unless such an order lowers it. All this is at 0 K, for perfectly ordered crystals, without zero-point energy, spin–orbit coupling or a Hubbard U. VASP gives the energies, forces and stresses, and our own optimiser moves the atoms and the cell, with the stress corrected for the finite cutoff."}, "values": {"volume_Å3_per_atom": 15.78, "density_g_per_cm3": 13.94, "formation_energy_eV_per_atom": -0.284, "band_gap_eV": 0.0, "magnetic_order": "none"}, "structure": {"cell": {"a": 5.577, "b": 3.605, "c": 6.279}, "sites": [["Ir", "4c", 0.0033, 0.25, 0.2089], ["Ge", "4c", 0.1945, 0.25, 0.5802]], "relaxed_in": "vdW-DF3-opt2", "starting_structure": "a measured one from the Crystallography Open Database", "before_relaxation": {"space_group": "Pnma", "cell": {"a": 5.611, "b": 3.49, "c": 6.281}, "sites": [["Ir", "4c", 0.01, 0.25, 0.192], ["Ge", "4c", 0.185, 0.25, 0.59]]}}, "measured": ["Measured at an unlisted temperature: a = 5.611 Å, b = 3.490 Å and c = 6.281 Å (Wyckoff, Crystal Structures, volume 1, 1963; COD 9008933). The relaxed volume is 2.6% larger. In the measured cell, the relaxed fractional coordinates put every atom within 0.12 Å of its measured place."], "notes_on_the_results": {"notes": ["Relaxed IrGe: space group Pnma, 8 atoms in the primitive cell, 15.78 Å³ per atom, 13.94 g/cm³", "Neighbours: Ir has 6 Ge at 2.49 to 2.60 Å and 4 Ir (2 at 2.84 and 2 at 3.18 Å). Ge has 6 Ir at 2.49 to 2.60 Å [distorted trigonal prism]. The shortest Ge–Ge distance is 2.99 Å.", "Formation energy: −0.284 eV per atom, from fcc Ir (space group Fm-3m) and Ge (space group Fd-3m).", "Magnetism: no moments. No lower state came from starting with parallel spins.", "Band gap (vdW-DF3-opt2): none, so it is a metal. The density of states at the Fermi level, averaged over about 0.1 eV, is 0.56 per eV per atom."]}, "run_times": {"this_calculation": ["VASP, vdW-DF3-opt2 single point, 4 runs (8 atoms): from 39 s (200 k-points, light settings) to 94 s (360 k-points) on 16 vCPUs, summing to 4.3 min.", "The learned potential PET-OMat, finite-difference Hessian to precondition DFT's relaxation, 2 runs (8 atoms): 9 to 10 s each on 4 vCPUs (AMD EPYC).", "VASP, vdW-DF3-opt2 relaxation, 2 runs (8 atoms): 2.8 min (168 k-points, 4 steps) and 3.0 min (360 k-points, 3 steps) on 16 vCPUs (Intel Xeon).", "VASP, vdW-DF3-opt2 single point with band energies (8 atoms, 360 k-points, bands at 176 k-points): 3.2 min on 16 vCPUs (Intel Xeon).", "Together these used 3.6 vCPU-hours."]}}